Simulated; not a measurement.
{"formula": "La5Au4Ga", "space_group": "P4/mmm", "property": "Mössbauer parameters", "of": {"nucleus": "197Au"}, "method": {"name": "r²SCAN", "program": "dft", "known_error": "Those of linear gold(I) were 11 to 38% too small, and those of square-planar gold(III) up to 1.9 mm/s off, most of all where the measured one is near zero."}, "notes": ["Spin–orbit coupling is left out, which can move the gradients at and beside Au. In our tests it moved some heavy elements' by next to nothing, and Bi's in Bi₂Se₃ by over half.", "The line was fitted to shifts from −1.47 to +2.45 mm/s, so one outside that range may be further off."], "caution": "Some of these results are doubtful; see the notes after them.", "structure": {"cell": {"a": 3.763, "c": 18.967}, "sites": [["La", "1a", 0, 0, 0], ["La", "2g", 0, 0, 0.2], ["La", "2g", 0, 0, 0.3997], ["Au", "2h", 0.5, 0.5, 0.0992], ["Au", "2h", 0.5, 0.5, 0.2985], ["Ga", "1d", 0.5, 0.5, 0.5]], "relaxed_in": "r²SCAN", "starting_structure": "a calculated one from the Alexandria database"}, "values": {"sites": {"Au1": {"isomer_shift_mm_per_s": null, "quadrupole_splitting_mm_per_s": -0.12, "Vzz_1e21_V_per_m2": -1.15, "asymmetry": 0, "Vzz_axis": "along c"}, "Au2": {"isomer_shift_mm_per_s": null, "quadrupole_splitting_mm_per_s": 0.1, "Vzz_1e21_V_per_m2": 0.94, "asymmetry": 0, "Vzz_axis": "along c"}}}, "ground_state": {"method": "r²SCAN", "program": "dft", "energy_above_hull_meV_per_atom": 62, "magnetic_order": "none"}, "notes_on_the_results": {"notes": ["The parameters are for atoms at rest. Velocities are for the γ ray of 77.3 keV. The splitting has the sign of eQVzz, for the ground level's tabulated quadrupole moment Q of +547 mb (Stone, IAEA, INDC(NDS)-0833, 2021). A site's number counts its element's sites in the structure's order.", "At Au1 the isomer shift comes out as +6.66 mm/s.", "At Au1, a coarser mesh of k-points changes the quadrupole splitting by 0.03 mm/s.", "At Au2 the isomer shift comes out as +6.76 mm/s.", "At Au2, a coarser mesh of k-points changes the quadrupole splitting by 0.01 mm/s.", "By Löwdin's projections in the DFT code, Au1's d orbitals hold 9.60 electrons, and dxy + dx²−y² − (dxz + dyz)/2 − dz² is 0.00, with z along the axis of Vzz; Au2's d orbitals hold 9.60 electrons, and dxy + dx²−y² − (dxz + dyz)/2 − dz² is 0.00, with z along the axis of Vzz. These counts move charge from anions to cations, so they compare only between sites with like neighbours, and to about 0.03 electron. A positive imbalance makes Vzz more positive, but uneven p orbitals, which aren't counted, often outweigh it.", "The isomer shift is against a source in Pt, from the density at the nucleus by a straight line that is fitted to the measured shifts of 12 sites. It misses those by nearly a fifth of their range, so the shift isn't given as a value."]}, "run_times": {"this_property": ["r²SCAN single point with electric field gradients (10 atoms, 1,452 k-points): 3.0 min on 4 vCPUs (Intel Xeon).", "r²SCAN single point with electric field gradients on a coarser k-mesh as a check (10 atoms, 864 k-points): 73 s on 4 vCPUs (AMD EPYC).", "r²SCAN single point (10 atoms, 507 k-points): 44 s on 4 vCPUs (AMD EPYC).", "Together these used 20 vCPU-minutes."]}}